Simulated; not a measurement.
{"formula": "InWO2", "space_group": "C2/m", "property": "altermagnetism and spin splitting", "method": {"name": "r²SCAN+U (U = 3 eV on W)", "program": "dft", "known_error": "Its classing of a given order agreed with a second analysis for all 137 antiferromagnets in our tests, so it is as sure as the calculated order and structure."}, "notes": ["These values belong to the calculated collinear order, which may well not be the real one, and another order would have others.", "In the calculated order, spins are opposed in all of the W–W pairs at 3.11 Å and in none at 3.32 Å. The real crystal's pattern can be another.", "The values leave out spin–orbit coupling.", "The remaining notes are on the crystal's structure and ground state.", "The magnetic orders were compared without spin–orbit coupling, which is strong on W, and can change which is lowest.", "r²SCAN+U can choose the wrong magnetic order, or give one to a crystal that really has none."], "caution": "The crystal's structure or ground state is in some doubt; see the notes after the results.", "structure": {"cell": {"a": 5.269, "b": 3.319, "c": 6.947, "beta": 103.09}, "sites": [["In", "2a", 0, 0, 0], ["W", "2d", 0, 0.5, 0.5], ["O", "4i", 0.1034, 0, 0.3409]], "relaxed_in": "r²SCAN+U (U = 3 eV on W)", "starting_structure": "a calculated one from the Alexandria database"}, "values": {"is_altermagnet": false, "largest_spin_moment_within_a_sphere_μB": 1.42}, "ground_state": {"method": "r²SCAN+U", "program": "dft", "energy_above_hull_meV_per_atom": 268, "magnetic_order": "antiferromagnetic"}, "notes_on_the_results": {"notes": ["It isn't an altermagnet, since a translation takes one spin's atoms to the other's, which makes the two spins' bands the same at every k-point. None of the orders that were searched is one.", "The remaining notes are on the crystal's structure and ground state.", "The crystal's relaxation began in space group R-3m with 4 atoms in the primitive cell, and didn't keep that symmetry.", "The lowest calculated mixture of competing phases rests on the fitted energy of W, with which that metal's compounds are usually off by 0.1 eV for each of its atoms, and seldom by over 0.3. Alloys and other metal-rich compounds of W are left out in r²SCAN+U, and one of them might lower the mixture.", "Against the structure on which the magnetic orders were first compared, the lowest one's relaxation strains the crystal by up to 7.5% and shifts atoms by up to 0.12 Å.", "The crystal comes out as a metal with its U, which suits insulators: a U favours moments, and an order of charges or orbitals that would open a gap can be missed.", "A U works against bonds between atoms of Mo or W, and favours moments in their place: in our tests with r²SCAN, it removed the pairs of MoO₂'s measured structure, and took the real La₂Mo₂O₇ from 9 to 67 meV per atom above the hull. Here such atoms have moments and lie near enough to bond, so those moments, the structure and any gap may be false, and the crystal may seem more stable than it is."]}}